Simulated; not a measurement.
{"formula": "AgRh(SO4)2", "space_group": "C2/m", "property": "Bader charges", "method": {"name": "r²SCAN, with Bader's analysis of the density", "program": "our DFT code", "known_error": "In our tests on over 100 crystals, our DFT code's and VASP's mean charges of an element differed by 0.01 e in the median, and by about 0.3 e at most, in perchlorates, where our DFT code's match a calculation with all the electrons."}, "notes": ["Sites are numbered by element in the order of the structure's list, and are given only where an element's atoms differ by 0.05 e or more.", "A Bader charge is not an oxidation state: in a salt it's usually smaller, and in an alloy it also counts how the atoms share the space.", "Our own script averages the atoms' charges, and gives any maximum of the density on a bond between two like atoms of a non-metal or metalloid to those atoms.", "The remaining notes are on the crystal's structure and ground state.", "r²SCAN puts Cu's and Ag's filled d levels too high, so such a compound's gap is typically 0.8 to 1.5 eV too narrow, and can close."], "structure": {"cell": {"a": 7.941, "b": 5.17, "c": 7.276, "beta": 93.01}, "sites": [["Ag", "2a", 0, 0, 0], ["Rh", "2c", 0, 0, 0.5], ["S", "4i", 0.3664, 0, 0.7134], ["O", "4i", 0.2534, 0, 0.5452], ["O", "4i", 0.2878, 0, 0.8874], ["O", "8j", 0.0211, 0.2646, 0.2943]], "relaxed_in": "r²SCAN", "starting_structure": "a calculated one from the Materials Project"}, "values": {"mean_charges_e": {"Ag": 0.83, "Rh": 1.56, "S": 4.04, "O": -1.31}, "charges_of_unlike_sites_e": {"O1": -1.31, "O2": -1.37, "O3": -1.28}, "mean_basin_volumes_Å3": {"Ag": 19.3, "Rh": 11.7, "S": 3.7, "O": 13.7}}, "ground_state": {"method": "r²SCAN", "program": "our DFT code", "energy_above_hull_meV_per_atom": 0, "magnetic_order": "none"}, "run_times": {"this_property": ["Our DFT code, r²SCAN single point with Bader charges (12 atoms, 288 k-points): 30 s on 4 vCPUs (AMD EPYC)."]}}